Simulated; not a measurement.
{"formula": "Mn2O(PO4)2", "space_group": "Pnma", "property": "Bader charges", "method": {"name": "r²SCAN+U (U = 1.7 eV on Mn), with Bader's analysis of the density", "program": "our DFT code", "known_error": "In our tests on over 100 crystals, our DFT code's and VASP's mean charges of an element differed by 0.01 e in the median, and by about 0.3 e at most, in perchlorates, where our DFT code's match a calculation with all the electrons."}, "notes": ["Sites are numbered by element in the order of the structure's list, and are given only where an element's atoms differ by 0.05 e or more.", "A Bader charge is not an oxidation state: in a salt it's usually smaller, and in an alloy it also counts how the atoms share the space.", "Our own script averages the atoms' charges, and gives any maximum of the density on a bond between two like atoms of a non-metal or metalloid to those atoms.", "The remaining notes are on the crystal's structure and ground state.", "In our tests on oxides, the gap in r²SCAN with a U missed measured ones by 0.5 eV on average, and was about as often too wide as too narrow.", "r²SCAN+U can choose the wrong magnetic order, or give one to a crystal that really has none."], "values": {"mean_charges_e": {"Mn": 2.09, "P": 3.88, "O": -1.33}, "charges_of_unlike_sites_e": {"O1": -1.47, "O2": -1.03, "O3": -1.28, "O4": -1.29, "O5": -1.33, "O6": -1.37, "O7": -1.4}, "mean_basin_volumes_Å3": {"Mn": 6.8, "P": 2.8, "O": 14.9}}, "structure": {"cell": {"a": 13.591, "b": 6.089, "c": 7.53}, "sites": [["Mn", "4a", 0, 0, 0], ["Mn", "4c", 0.1241, 0.25, 0.3496], ["P", "4c", 0.3059, 0.25, 0.4145], ["P", "4c", 0.438, 0.25, 0.8529], ["O", "4c", 0.0109, 0.25, 0.4987], ["O", "4c", 0.0362, 0.25, 0.1446], ["O", "4c", 0.2154, 0.25, 0.5404], ["O", "4c", 0.2486, 0.25, 0.2358], ["O", "4c", 0.4956, 0.25, 0.666], ["O", "8d", 0.1312, 0.543, 0.9376], ["O", "8d", 0.1289, 0.5525, 0.3456]], "relaxed_in": "r²SCAN+U (U = 1.7 eV on Mn)", "starting_structure": "a calculated one from the Materials Project"}, "ground_state": {"method": "r²SCAN+U", "program": "our DFT code", "energy_above_hull_meV_per_atom": 69, "magnetic_order": "antiferromagnetic"}, "run_times": {"this_property": ["Our DFT code, r²SCAN+U single point with Bader charges (104 atoms, 32 k-points, spin-polarised): 7.0 min on 16 vCPUs (AMD EPYC)."]}}